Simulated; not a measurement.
{"formula": "Cs2SrU3S8", "space_group": "R3m", "property": "magnetic ground state among collinear orders", "method": {"name": "r²SCAN+rVV10", "program": "dft", "known_error": "On compounds of Ce, Yb and the actinides in our tests, it told rightly whether a magnet has a net moment or is an antiferromagnet in 29 of 41, and gave moments to 30 of 43 that have no magnetic order. Its competing phases and elements may have used any of our builds. Put on one zero, their energies agreed within 0.13 meV per atom in nine of ten, but about one magnetic run in fifty ended in another state."}, "notes": ["The moments are spins alone, and a site's is that within a sphere whose radius is about 0.4 of its atom's shortest bond.", "A label such as S1 counts that element's sites, in the structure's order.", "The values with spin–orbit coupling rest on a further run, with no atom moved and the spins started along c. All the others leave it out. A small change in an actinide's spin doesn't show that the coupling matters little.", "A partly filled 5f shell has several states in r²SCAN, and a calculation can end in one that is up to 0.1 eV per atom above the lowest, with another gap and another ranking of the magnetic orders.", "The moments on uranium are the spins alone, without the orbital moment, which opposes the spin and is usually as large or larger. The real moments on uranium, and their order, may be quite different, or they may vanish.", "r²SCAN puts the filled 5f levels of uranium too high and the empty ones too low, so the real gap may be much wider than r²SCAN's."], "caution": "Some of these results are doubtful; see the notes after them.", "structure": {"cell": {"a": 8.232, "c": 25.338}, "sites": [["Cs", "3a", 0, 0, 0], ["Cs", "3a", 0, 0, 0.3476], ["Sr", "3a", 0, 0, 0.5092], ["U", "9b", 0.165, 0.835, 0.831], ["S", "3a", 0, 0, 0.2172], ["S", "3a", 0, 0, 0.7754], ["S", "9b", 0.1585, 0.8415, 0.1095], ["S", "9b", 0.1841, 0.8159, 0.5565]], "relaxed_in": "r²SCAN+rVV10", "starting_structure": "a calculated one from the Alexandria database"}, "values": {"magnetic_order": "ferromagnetic", "kind_of_order_is_decided_in_this_method": false, "net_moment_μB_per_formula_unit": 6.0, "magnetisation_T": 0.14, "site_moments_μB": {"U": 1.93, "S1": -0.07, "S2": -0.07, "S3": -0.06, "S4": -0.07}, "with_spin_orbit": {"sizes_of_spin_moments_μB": {"U": 1.79}, "net_spin_moment_μB_per_formula_unit": 5.66}, "without_it_on_the_same_k_points": {"sizes_of_spin_moments_μB": {"U": 1.93}, "net_spin_moment_μB_per_formula_unit": 6.0}}, "ground_state": {"method": "r²SCAN+rVV10", "program": "dft", "energy_above_hull_meV_per_atom": 42}, "notes_on_the_results": {"notes": ["By their coarse meshes of k-points, the list's energies can be several meV off.", "The magnetic order is undecided, since the lowest states are too close to rank with confidence. One of them has opposed spins and no net moment, and the values are for another.", "This is the lowest state found from seven collinear starts. The list's distances and energies, per U, are from rougher runs with fewer k-points, on the structure relaxed from parallel spins. With the full k-points, and relaxed only where that promised a gain, the best other state lies within 0.1 meV per U of it. The list leaves out further states, from +58 up."]}}